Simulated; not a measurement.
{"formula": "Cs2Rb3NpO6", "space_group": "C2/m", "property": "refractive index and optical absorption", "method": {"name": "r²SCAN with spin–orbit coupling, by independent particles, with the shift that would give HSE06's gap without the coupling, and without excitons, local fields or phonons", "program": "dft", "known_error": "In our tests it missed 15 measured gaps of compounds of Tl, Pb or Bi by 0.4 eV on average, mostly too low, and eight refractive indices were 4% too high."}, "notes": ["Each transition is smeared by 0.1 eV, which limits how well an onset is placed.", "The remaining notes are on the crystal's structure and ground state.", "Where empty 5f levels set the gap, that in r²SCAN can be far narrower than a hybrid functional's, and we haven't tested it against measurement.", "With spin–orbit coupling a gap in r²SCAN is usually too narrow, so it needn't be nearer the real one than the gap without."], "caution": "Some of these results are doubtful; see the notes after them.", "values": {"refractive_index_at_long_wavelengths": 1.8, "electronic_permittivity": 3.24, "refractive_index_at_589_nm": 1.85, "birefringence_at_long_wavelengths": 0.008, "birefringence_at_589_nm": 0.009, "abbe_number": 23, "onset_of_direct_absorption_at_1_per_μm_eV": 3.4, "onset_above_band_gap_eV": 0.45, "onset_of_direct_absorption_at_10_per_μm_eV": 4.58, "direct_absorption_at_589_nm_per_μm": 0, "efficiency_of_an_ideal_solar_cell_0.5_μm_thick_by_direct_absorption_percent": 2.1}, "structure": {"cell": {"a": 7.081, "b": 12.206, "c": 6.617, "beta": 111.56}, "sites": [["Cs", "4g", 0, 0.1672, 0], ["Rb", "2c", 0, 0, 0.5], ["Rb", "4h", 0, 0.3399, 0.5], ["Np", "2b", 0, 0.5, 0], ["O", "4i", 0.3292, 0, 0.188], ["O", "8j", 0.1814, 0.3828, 0.1957]], "relaxed_in": "r²SCAN", "starting_structure": "a calculated one from the Alexandria database"}, "ground_state": {"method": "r²SCAN", "program": "dft", "energy_above_hull_meV_per_atom": 13, "magnetic_order": "none"}, "notes_on_the_results": {"notes": ["Every transition is moved up by 1.71 eV, which without the coupling would make the least direct gap 3.26 eV, as in HSE06. The coupling narrows r²SCAN's least direct gap by 0.29 eV, to 1.26 eV, which the shift makes 2.97 eV. It narrows r²SCAN's band gap by 0.29 eV, and the same change turns the 3.25 eV in HSE06 into 2.96 eV.", "Direct absorption that is under 1 per μm, but can still matter in a thick piece, begins at the least direct gap of 2.97 eV.", "The polarisations' onsets lie close together: their spread, from where one reaches 1 per μm to where all do, is 0.03 eV.", "Up to 10 eV, the mean ε₂, smoothed by 0.1 eV, has 6 peaks, of which the lowest in energy and the most prominent are 0.50 at 3.6 eV, 3.8 at 4.8 eV, 4.2 at 7.1 eV and 3.8 at 8.6 eV.", "Sunlight (AM1.5G) offers 2.1 mA/cm² above the band gap of 2.96 eV, of which a film 500 nm thick on a mirror, with no reflection at its front, absorbs 0.9. With only the radiative loss of a perfect absorber with that gap, a film's efficiency would be 2.1%. That is as uncertain as the absorption near the edge.", "Without the coupling, by the same functional and shift, absorption would reach 1 per μm at 4.22 eV, which is 0.97 eV above its band gap of 3.25 eV; the index at 589 nm would be 1.85; the Abbe number would be 24.8; a film's efficiency would be 0.2%.", "With an empty 5f shell, the real absorption can begin far under HSE06's gap. UO₃'s begins about 1 eV under it (Wei et al., Chem. Sci. 16, 6744, 2025), and uranyl salts absorb from 2.5 eV (Skrodzki et al., Sci. Rep. 8, 11629, 2018), though our HSE06 gives UO₂F₂ a gap of 5.0 eV. The shift exceeds the unshifted direct gap with the coupling, so the strength of the absorption near the edge is uncertain. r²SCAN misplaces the f levels of Np, so the transitions from or to them are unreliable."]}, "run_times": {"this_property": ["r²SCAN single point (12 atoms, 36 k-points): 13 s on 4 vCPUs (Intel Xeon).", "HSE06 single point with band energies (12 atoms, 36 k-points, bands at 5 k-points): 2.2 min on 16 vCPUs (Intel Xeon).", "r²SCAN+SOC single point with band energies (12 atoms, 36 k-points, with a search for the band edges over many further k-points): 3.2 min on 16 vCPUs (Intel Xeon).", "r²SCAN+SOC single point with independent-particle optics (12 atoms, 60 k-points, 1,620-point k-mesh for the optics, 126 empty bands): 26 min on 32 vCPUs (Intel Xeon).", "r²SCAN single point with independent-particle optics (12 atoms, 60 k-points, 1,620-point k-mesh for the optics, 63 empty bands): 2.0 min on 16 vCPUs (AMD EPYC).", "r²SCAN single point with independent-particle optics (12 atoms, 80 k-points, 63 empty bands, k·p interpolation between the k-points): 6.3 min on 4 vCPUs (Intel Xeon).", "Together these used 16 vCPU-hours."]}}